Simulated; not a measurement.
{"formula": "Bi3In5S12", "space_group": "C2/m", "property": "relaxed structure and formation energy", "method": {"name": "r²SCAN", "program": "dft", "known_error": "On compounds other than oxides and halides in our tests, it missed measured formation enthalpies by 0.06 eV per atom and volumes by 1.6% on average. Its competing phases and elements may have used one too. Put on one zero, their energies agreed within 0.13 meV per atom in nine of ten, but about one magnetic run in fifty ended in another state."}, "notes": ["A learned potential took the relaxation's first steps, and DFT finished it. No distortion of lower symmetry was looked for, except any that an order of spins or orbitals brings, so the crystal may be unstable against one.", "The values with spin–orbit coupling rest on a further run, with no atom moved. All the others leave it out. In our tests on four compounds of Pb, formation energies lay 0.12 eV per atom below measured enthalpies on average without the coupling, and 0.03 below with it.", "The hull is built from a list of measured and predicted phases of these elements, in the same method. Most of those were relaxed by a learned potential and then loosely by DFT, which in a few left the potential's cell as it was.", "Without spin–orbit coupling, which lowers free atoms of Tl, Pb, Bi and Po, the cohesive energy is too high.", "A label such as Bi1 counts that element's sites, in the structure's order.", "With spin–orbit coupling a gap in r²SCAN is usually too narrow, so it needn't be nearer the real one than the gap without."], "caution": "Some of these results are doubtful; see the notes after them.", "structure": {"cell": {"a": 33.423, "b": 3.892, "c": 14.464, "beta": 90.36}, "sites": [["Bi", "4i", 0.1344, 0, 0.4855], ["Bi", "4i", 0.3228, 0, 0.7699], ["Bi", "4i", 0.447, 0, 0.2902], ["In", "2a", 0, 0, 0], ["In", "2c", 0, 0, 0.5], ["In", "4i", 0.0698, 0, 0.22], ["In", "4i", 0.2179, 0, 0.9161], ["In", "4i", 0.3264, 0, 0.2799], ["In", "4i", 0.4022, 0, 0.0059], ["S", "4i", 0.0057, 0, 0.3187], ["S", "4i", 0.0621, 0, 0.9013], ["S", "4i", 0.1144, 0, 0.6816], ["S", "4i", 0.1251, 0, 0.1028], ["S", "4i", 0.193, 0, 0.3482], ["S", "4i", 0.2217, 0, 0.7372], ["S", "4i", 0.2277, 0, 0.0902], ["S", "4i", 0.3185, 0, 0.4591], ["S", "4i", 0.3376, 0, 0.1016], ["S", "4i", 0.397, 0, 0.6897], ["S", "4i", 0.4472, 0, 0.4729], ["S", "4i", 0.4661, 0, 0.8947]], "relaxed_in": "r²SCAN", "before_relaxation": {"source": "a calculated one from the Materials Project", "space_group": "C2/m", "cell": {"a": 33.517, "b": 3.921, "c": 14.566, "beta": 90.58}, "sites": [["Bi", "4i", 0.135, 0, 0.4853], ["Bi", "4i", 0.3198, 0, 0.7672], ["Bi", "4i", 0.4471, 0, 0.2901], ["In", "2a", 0, 0, 0], ["In", "2c", 0, 0, 0.5], ["In", "4i", 0.0716, 0, 0.2218], ["In", "4i", 0.2168, 0, 0.9178], ["In", "4i", 0.3266, 0, 0.2803], ["In", "4i", 0.4024, 0, 0.0035], ["S", "4i", 0.006, 0, 0.3184], ["S", "4i", 0.0621, 0, 0.9014], ["S", "4i", 0.1144, 0, 0.6809], ["S", "4i", 0.1267, 0, 0.1045], ["S", "4i", 0.1953, 0, 0.3522], ["S", "4i", 0.2221, 0, 0.7391], ["S", "4i", 0.228, 0, 0.0912], ["S", "4i", 0.3174, 0, 0.4584], ["S", "4i", 0.338, 0, 0.1018], ["S", "4i", 0.395, 0, 0.6871], ["S", "4i", 0.4469, 0, 0.4729], ["S", "4i", 0.4654, 0, 0.8937]]}}, "values": {"formation_energy_eV_per_atom": -0.634, "energy_above_hull_meV_per_atom": 10, "cohesive_energy_eV_per_atom": 3.35, "band_gap_eV": 1.65, "gap_is_direct": false, "least_direct_gap_eV": 1.73, "density_g_per_cm3": 5.6, "volume_Å3_per_atom": 23.52, "magnetic_order": "none", "formation_energy_with_spin_orbit_eV_per_atom": -0.587, "band_gap_with_spin_orbit_eV": 1.53, "least_direct_gap_with_spin_orbit_eV": 1.61, "dimensions_of_bonding": 3, "is_polar": false, "nearest_neighbours_Å": {"In–S": 2.52, "Bi–S": 2.63}, "neighbours": {"Bi1": "8 S (4 at 2.63 to 2.92 and 4 at 3.36 to 3.41 Å)", "Bi2": "8 S (3 at 2.64 to 2.75 and 5 at 3.19 to 3.41 Å)", "Bi3": "7 S (5 at 2.64 to 2.86 and 2 at 3.40 Å) [1 more S at 3.96 Å]", "In1, In2, In3, In4, In5 and In6": "6 S at 2.52 to 2.83 Å [InS₆ octahedron, uneven bonds, angles 83 to 100°]", "S1": "2 In at 2.58 and 2.63 Å and 2 Bi at 2.79 Å", "S2, S4 and S7": "3 In at 2.52 to 2.67 Å and 2 Bi at 3.19 to 3.40 Å", "S3": "2 In at 2.83 Å and 3 Bi (2 at 2.86 and 1 at 2.92 Å)", "S5": "3 Bi (2 at 2.64 and 1 at 2.80 Å)", "S6": "3 In (2 at 2.53 and 1 at 2.59 Å) and 1 Bi at 3.41 Å", "S8": "1 In at 2.61 Å and 2 Bi at 2.63 Å", "S9": "4 In (1 at 2.57, 1 at 2.61 and 2 at 2.70 Å)", "S10 and S11": "2 In at 2.59 to 2.65 Å and 3 Bi (1 at 2.64 to 2.75 and 2 at 3.36 to 3.41 Å)", "S12": "5 In (1 at 2.68, 2 at 2.71 and 2 at 2.82 Å)"}, "shortest_distances_of_other_pairs_Å": {"In–In": 3.74, "Bi–Bi": 3.89}, "lowest_mixture_of_other_formulas": [{"formula": "BiInS3", "space_group": "Pnma", "share_of_atoms": 0.75, "formation_energy_eV_per_atom": -0.603, "structure_is_by_analogy": true}, {"formula": "In2S3", "space_group": "I4_1/amd", "share_of_atoms": 0.25, "formation_energy_eV_per_atom": -0.767, "structure_is_from": "the Materials Project"}], "energy_above_that_mixture_meV_per_atom": 10}, "notes_on_the_results": {"notes": ["Through its 8 S, Bi1 shares faces with 2 Bi, edges with 4 Bi and 4 In, and corners with 4 In. Through its 8 S, Bi2 shares faces with 2 Bi and 1 In, edges with 2 Bi and 3 In, and corners with 8 In. Through its 7 S, Bi3 shares faces with 2 Bi, edges with 2 Bi and 4 In, and corners with 8 In. Through its 6 S, each In shares a face with 0 to 1 Bi, edges with 0 to 6 Bi and 2 to 8 In, and corners with 4 Bi and 1 to 4 In (In–S–In 122 to 178°).", "The formation energy is relative to rhombohedral Bi, tetragonal In and orthorhombic S₈.", "No other structure of this formula was found to lie lower.", "The relaxed crystal is itself among the listed phases, one from the Materials Project, and the Materials Project or the COD lists a sample in its space group.", "No moments survive from a start with parallel spins.", "The band gap is indirect, from a point near k = (0.95, 0.11, 0.01) to the zone-boundary point k = (0, 0, 0.5). The least direct gap lies at a point near k = (0.33, 0, −0.33). Here k is in the reciprocal axes of the conventional cell.", "Its band edges weren't searched for again with spin–orbit coupling, so its gap with that may be too wide.", "Spin–orbit coupling narrows the gap in r²SCAN little, if at all. In our tests on such compounds of Pb, Bi or Po, that gap was typically 20 to 30% narrower than HSE06's, which may itself be too wide."]}, "run_times": {"relaxation_and_ground_state": ["The learned potential PET-MAD, first guess at the structure, which DFT may not use (40 atoms): 20 s on 4 vCPUs (AMD EPYC).", "r²SCAN single point, 2 runs (40 atoms): 19 s (45 k-points) and 23 s (20 k-points, spin-polarised) on 16 vCPUs (AMD EPYC).", "r²SCAN single point (40 atoms, 10 k-points): 25 s on 4 vCPUs (AMD EPYC).", "r²SCAN relaxation (40 atoms, 20 k-points, 6 steps): 26 s on 16 vCPUs (AMD EPYC).", "r²SCAN single point with band energies, 4 runs (40 atoms, 20 k-points): from 14 s (bands at 15 k-points) to 46 s (bands at 42 k-points) on 16 vCPUs (AMD EPYC), summing to 2.0 min.", "r²SCAN+SOC single point with band energies (40 atoms, 10 k-points, bands at 13 k-points): 41 s on 16 vCPUs (AMD EPYC).", "Together these used 65 vCPU-minutes."]}}